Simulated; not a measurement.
{"formula": "InAl2Sb3", "space_group": "Cc", "property": "surface energy and band edges", "of": {"face": "(0 2 1)", "terminations": ["half a plane of In, with Sb at 0.28 Å beneath it as cut", "half a plane of In, with Sb at 0.61 Å beneath it as cut"]}, "method": {"name": "r²SCAN+rVV10 on a slab, with HSE06 for the band edges that are marked so", "program": "dft", "known_error": "We haven't tested such a face's values against measurement."}, "notes": ["The cut leaves half of one plane on each side, and a face that ends in a whole plane can have very different values.", "The cut breaks 5.3 In–Sb (2.80 to 2.82 Å) and 4.0 Al–Sb (2.67 to 2.68 Å) bonds per nm², for the two new faces together.", "The slab's two sides differ, so its energy and stress are their means, and any pair of numbers is in the order of the terminations.", "The slab is bare and stoichiometric. A learned potential (PET-OMat) chose its cut and starting positions, from which r²SCAN+rVV10 relaxed it, with its middle held. A reconstruction may have been missed.", "The remaining notes are on the crystal's structure and ground state.", "The gap in r²SCAN+rVV10 is typically 20 to 30% too narrow, by our tests.", "With spin–orbit coupling a gap in r²SCAN+rVV10 is usually too narrow, so it needn't be nearer the real one than the gap without."], "caution": "Some of these results are doubtful; see the notes after them.", "values": {"mean_surface_energy_J_per_m2": 0.83, "ionisation_energy_eV": null, "electron_affinity_eV": null, "mean_tensile_surface_stress_averaged_over_directions_N_per_m": 0.7, "outer_atoms_move_out_from_slab_middle_A": [{"In": -0.77}, {"In": -0.81}]}, "structure": {"cell": {"a": 7.675, "b": 13.308, "c": 7.675, "beta": 109.31}, "sites": [["In", "4a", 0, 0.0856, 0], ["Al", "4a", 0.0003, 0.253, 0.5006], ["Al", "4a", 0.0006, 0.4171, 1.0001], ["Sb", "4a", 0.1111, 0.4177, 0.3686], ["Sb", "4a", 0.1311, 0.2583, 0.8701], ["Sb", "4a", 0.1344, 0.0909, 0.3869]], "relaxed_in": "r²SCAN+rVV10", "starting_structure": "a calculated one from the Alexandria database", "slab": {"atoms": 120, "thickness_A": 24.5, "surface_cell": {"a": 9.92, "b": 15.35, "gamma": 82.5}}}, "ground_state": {"method": "r²SCAN+rVV10", "program": "dft", "energy_above_hull_meV_per_atom": 1, "magnetic_order": "none"}, "notes_on_the_results": {"notes": ["Once relaxed, the slab seems to have an electric field inside, which tilts its levels from one face to the other. So its levels are unreliable, and aren't given as values.", "Relaxing forms new In–In bonds of 2.81 Å.", "It moves In atoms by up to 1.9 Å, so the values are of a face that has rearranged, and may no longer end as it was cut.", "The slab has a gap of at most 0.2 eV, because its faces have states of their own or charge passes between them. Moments or a larger reconstruction could widen the gap and lower the energy.", "The values leave out spin–orbit coupling, which takes the crystal's gap from 1.33 to 1.12 eV, and can move both band edges.", "Another cut of this face gives 0.77 J/m², as the mean of its two sides."]}, "run_times": {"this_property": ["The learned potential PET-OMat, first guess at the structure, which DFT may not use (12 atoms): 7 s on 4 vCPUs (AMD EPYC).", "The learned potential PET-OMat, screening and relaxations of candidate slabs, 5 runs (at most 128 atoms): from 61 s (1 face) to 5.6 min (15 faces) on 16 vCPUs, summing to 10 min.", "r²SCAN+rVV10 relaxation in a fixed cell, 6 runs (cell with vacuum): from 32 s (24 atoms, 9 k-points, 4 steps) to 7.3 min (120 atoms, 6 k-points, 8 steps) on 16 vCPUs (AMD EPYC), summing to 16 min.", "r²SCAN+rVV10 single point, 32 runs: from 14 s (24 atoms, 24 k-points) to 10 min (120 atoms, 24 k-points, cell with vacuum) on 16 vCPUs, summing to 57 min.", "r²SCAN+rVV10 single point, 6 runs: from 15 s (12 atoms, 36 k-points) to 29 s (24 atoms, 4 k-points, cell with vacuum) on 4 vCPUs (AMD EPYC), summing to 1.9 min.", "r²SCAN+rVV10 single point with band energies, 3 runs (cell with vacuum): from 50 s (36 atoms, 9 k-points, bands at 20 k-points) to 7.3 min (120 atoms, 6 k-points, bands at 14 k-points) on 16 vCPUs (AMD EPYC), summing to 10 min.", "r²SCAN+rVV10 single point with band energies, 2 runs (12 atoms, bands at 1 k-point): 12 s (3×3×3 k-mesh) and 16 s (36 k-points) on 4 vCPUs (AMD EPYC).", "HSE06 single point with band energies (12 atoms, 36 k-points, bands at 2 k-points): 33 s on 16 vCPUs (AMD EPYC).", "HSE06 single point, 2 runs (cell with vacuum): 5.0 min (24 atoms, 4 k-points) and 26 min (36 atoms, 6 k-points) on 16 vCPUs (AMD EPYC).", "HSE06 single point (72 atoms, 4 k-points, cell with vacuum): 38 min on 32 vCPUs (AMD EPYC).", "Together these used 54 vCPU-hours.", "These runs were for 8 cuts of its faces together."]}}